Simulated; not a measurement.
{"formula": "MgZnPo2", "space_group": "I-42d", "property": "orbital make-up of the electronic states", "method": {"name": "r²SCAN+rVV10, with Löwdin's projections of the states", "program": "our DFT code", "known_error": "In our tests on 61 crystals, our DFT code and VASP agreed within 0.05 eV on a centre and 1 point on a share nine times in ten, but another choice of orbitals often changes a share by 10 to 60% of itself, and typically moves a centre by 0.1 eV, or by 0.3 for an early metal's d and 0.7 for a metal's p."}, "notes": ["Our DFT code projects the states on free atoms' orbitals, made orthogonal by Löwdin's method, and our own script averages over energy, so counts and shares are approximate.", "A shell's centre is the mean energy of the middle 80% of its filled states, over all its element's atoms, and its marks are the means around their 10% and 90% points. Its count includes its share of the bonds, so a formally empty shell has one too.", "In our tests against measurement (in arXiv:1505.05245 and arXiv:2007.11150), r²SCAN put the d states of Zn and Cd 1.6 to 3.2 eV too high.", "Energies are from the valence-band top, and states are counted down to −17 eV. A shell may have gaps between its marks, so its centre is a mean and needn't be a level. Weight in a distant band can pull a mark far out, and the centre too.", "The shares of the highest filled and the lowest empty state are means over any states that are degenerate with them. Those within 0.3 eV can differ, since a flatter band nearby can outweigh that state.", "These states are calculated without spin–orbit coupling, which would split Po 6p, and could mix or swap the make-up of the band edges.", "The remaining notes are on the crystal's structure and ground state.", "Nearly all the compounds of Po from which the hull is built are copies of like elements' compounds, so a missing competing phase is likelier than usual.", "The ground state's two gaps alone don't show whether spin–orbit coupling has inverted the bands.", "Without spin–orbit coupling, the gap in r²SCAN+rVV10 of a compound of Pb, Bi or Po can be far wider than the real one, as it is in PbTe and Bi₂Te₃.", "With spin–orbit coupling a gap in r²SCAN+rVV10 is usually too narrow, unless the bands are inverted, so it needn't be nearer the real one than the gap without."], "caution": "Some of these results are doubtful; see the notes after them.", "structure": {"cell": {"a": 6.484, "c": 12.825}, "sites": [["Mg", "4a", 0, 0, 0], ["Zn", "4b", 0, 0, 0.5], ["Po", "8d", 0.2681, 0.25, 0.125]], "relaxed_in": "r²SCAN+rVV10", "starting_structure": "a guess, made by putting other elements into another crystal's structure, with its cell estimated from like compounds, by learned potentials and a fit to DFT's volumes"}, "values": {"filled_shells": {"Zn 3d": {"electrons_per_atom": 10.0, "centre_eV": -6.74, "lower_mark_eV": -6.8, "upper_mark_eV": -6.7}, "Po 6p": {"electrons_per_atom": 5.1, "centre_eV": -1.9, "lower_mark_eV": -4.0, "upper_mark_eV": -0.6}}, "shares_within_0.3_eV_of_the_valence_band_top_percent": {"Po 6p": 94, "Zn 3d": 2, "the rest": 4}, "shares_within_0.3_eV_of_the_conduction_band_bottom_percent": {"Po 6p": 12, "the rest": 88}, "shares_of_the_highest_filled_state_percent": {"Po 6p": 96, "Zn 3d": 2, "the rest": 2}, "shares_of_the_lowest_empty_state_percent": {"Po 6p": 2, "the rest": 98}}, "ground_state": {"method": "r²SCAN+rVV10", "program": "our DFT code", "energy_above_hull_meV_per_atom": 15, "magnetic_order": "none"}, "notes_on_the_results": {"notes": ["At the conduction-band bottom the band is so light that few k-points lie near it, so the shares within 0.3 eV of it may be off by 10 points.", "The rest of the states lies in shells that aren't named, such as most elements' outer s, or in no orbital, as between the atoms. At the conduction-band bottom it is so large that the named shells are a poor description. Most metals' empty p shells aren't projected on, so their neighbours' counts and shares take in part of that weight."]}, "run_times": {"this_property": ["Our DFT code, r²SCAN+rVV10 single point with density of states (8 atoms, 5×5×5 k-mesh, 10×10×10 k-mesh for the density of states): 45 s on 16 vCPUs (Intel Xeon)."]}}